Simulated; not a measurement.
{"reaction": "[Cr(OH)(H₂O)₅]²⁺ + e⁻ ⇌ [Cr(OH)(H₂O)₄]⁺ + H₂O", "what": "Reduction of Cr(III) with only water's ligands, at a net charge of +2, to Cr(II), with no proton", "about": "An equilibrium in water at 25 °C and infinite dilution, of the sort that decides what wet etches, cleans and polishes dissolve and keep in solution. A complex here has one central atom, and is given in its lowest form found, with whatever number of bound waters that has. Ions and ligands are crossed to fill series, so many of these species would really precipitate, polymerise or react further, or form too slowly to be seen, and none of that is considered.", "series": ["Reduction of M(III) with only water's ligands, at a net charge of +2, to M(II), with no proton", "Reduction of Cr(III) with only water's ligands, at a net charge of q, to Cr(II), with no proton"], "method": {"solvent": "There are two models of the water, both inside a continuum. The fuller one gives each solute 12 explicit outer waters, beyond any that are bound to its centre. The other has no outer waters. The continuum has no hydrogen bonds, and hydrates small or highly charged ions too weakly, so without outer waters a reaction that neutralises charge is often too favourable by many powers of ten.", "structures": "The learned potential OrbMol-v2, with a cheap continuum and corrections from DFT, searched the number of bound waters, the donors, the protons' places, the shape and the conformation. The lowest forms were then relaxed in B3LYP-D4 by PySCF, in C-PCM water with SMD's radii, with def2-SVP on H to F, def2-TZVP on heavier atoms (less the main groups' f functions), and diffuse functions on N, chalcogens and halogens. They were ranked by their free energy in ωB97M-V, the main method, less 8 kJ/mol for each bound water, which is our estimate of its gain from outer waters. The lowest was given outer waters, as were any close second and any likely form with one or two more bound waters, which may last only among outer ones. The lowest of those was then taken, by that method and the potential's vibrations, or by DFT's own where those were in doubt. It's used in every method. The model with no outer waters uses the form from which that cluster was begun, which needn't be its own lowest. Except under its clusters, a species is described below as it is with no outer waters.", "outer_waters": "The learned potential searched about 250 arrangements of the outer waters on that form, and B3LYP-D4 relaxed the whole of the likeliest cluster in which the solute keeps its protons and ligands. Its vibrations are from one-sided differences of DFT's forces, less the potential's estimate of their anharmonic error. A solute X has the chemical potential of X(H₂O)₁₂, less that of (H₂O)₁₂ at a twelfth of the liquid's concentration. One minimum so stands for the liquid's many arrangements. Bound waters may come off as it relaxes, which leaves more than 12 outer ones, and those further ones are subtracted at water's own chemical potential. The solute's conformation isn't searched again among the waters, so it may keep an inner hydrogen bond that they would really open. A free ligand, or an ion with only water's ligands, usually has the mean of two or three independent searches. Any CCSD(T) value with outer waters is ωB97M-V's, plus what CCSD(T) changes in the reaction without them, in which each proton is for this counted as H₃O⁺ less H₂O. There is none if a species has another form among the waters.", "free_energies": "All methods share the terms for nuclear motion: a rigid rotor with B3LYP-D4's unscaled harmonic vibrations, from differences of its forces, with Grimme's free-rotor entropy for modes under about 100 cm⁻¹. Small imaginary wavenumbers, which waters' nearly free turns often give, count as real. The terms include the spin's multiplicity and the symmetry number, which for a complex and its clusters is that of its donors on the nearest ideal polyhedron, halved if it's chiral and its ligand isn't. A linear complex has the whole molecule's, if that is larger. Other forms, conformers and orbital degeneracy aren't counted. Solutes are at 1 mol/L, and water is the pure liquid.", "stand_ins": "So it searched again, with a closed-shell element standing in for the centre, for the outer waters of [Cr(OH)(H₂O)₄]⁺. DFT relaxed both results with the real element, and the second was taken if it was clearly lower or a new form.", "energies": "Final energies are single points by PySCF, in the def2-TZVPD basis with density fitting, in SMD's continuum of water at 25 °C, with SMD18's radii for Br and I and at least 2 Å for each metal. Elements past Kr have def2's scalar-relativistic core potentials, and there is no other relativity, no spin–orbit coupling and no counterpoise correction. The second continuum is C-PCM, with 1.2 times the van der Waals radii (1.32 Å for H, and at least 2.4 Å for metals) and no surface tensions. The values in a vacuum are on the same structures. There most ions with two or more negative charges don't bind their last electrons, which only the basis holds in. Open shells are unrestricted. Several fillings of the centre's open shell were tried where its levels lie close.", "water": "With outer waters, a water molecule's chemical potential is the step from (H₂O)₁₂ to (H₂O)₁₃, by the means of about 16 searches of each. Without them, it's that of one molecule in the continuum, at 55.34 mol/L.", "protons": "With outer waters, the proton's chemical potential is calculated, as the step from (H₂O)₁₂ to H⁺(H₂O)₁₂. Without them it isn't calculated: its hydration free energy is −1112.5 kJ/mol, which Tissandier and colleagues derived from measurements (as given by Kelly, Cramer and Truhlar, J. Phys. Chem. B 111, 408).", "electrons": "The electron is at the standard hydrogen electrode, with H₂ gas at 1 bar calculated in the same method.", "properties": "Charges, spins and Wiberg's bond orders are of ωB97M-V's orbitals in SMD, in intrinsic atomic orbitals that are built on the free atoms' Hartree–Fock orbitals. The frontier levels are that calculation's too, where the lowest empty one is often a diffuse state, and the dipole is about the centre of mass.", "tests": "Of 464 species that were searched again with twice the starts, 13 came out over 14 kJ/mol lower with outer waters, which is 2.5 powers of ten in a constant, and 13 as much higher. The largest fall was 25 kJ/mol. Of 925 searches of outer waters on ions that had several, 1 ended over 25 kJ/mol above their middle one, or the lower of two. Such a stray is left out, but wouldn't be noticed in a complex with a ligand, which nearly always has only one. In 189 reactions with no outer waters, ωB97M-V/def2-QZVPPD was 2.9 kJ/mol from the main method on average (4.2% of their free energies' mean size). In 189 reactions with no outer waters, ωB97M-V by Psi4 was 0.9 kJ/mol from the main method on average (1.3% of their free energies' mean size).", "runs": "The runs below include those on rival forms, whose warnings needn't apply to the forms that are used."}, "results": [{"model": "with 12 outer waters", "equation": "[Cr(OH)(H₂O)₅]²⁺ + e⁻ ⇌ [Cr(OH)(H₂O)₄]⁺ + H₂O", "known_error": "Against 76 potentials that were measured, or follow from measured constants, ωB97M-V's values with 12 outer waters were 0.20 V off on average (34% of their mean size), with a mean error of +0.12. The other methods' average misses were: PBE0-D3(BJ) 0.19, r²SCAN-D4 0.31, CCSD(T) 0.08 (on 12). Between like-charged cases that differ only in the ion or the ligand, the 104 changes were off by 35% of their measured mean size, and 96% of the 83 of 0.2 V or more had the right sign. Within one oxidation state, the 46 changes were off by 14% of their measured mean size, and 100% of the 35 of 0.2 V or more had the right sign. The check of ωB97M-V, whose marks were 0.3 V, 50% and 85%, was passed. For the 13 with this case's charges, the mean error was +0.08, with a standard deviation of 0.17. For the 4 with this ion, the mean error was −0.08. For the 47 with only water's ligands, the mean error was +0.14, with a standard deviation of 0.27.", "scatter": "Independent searches of one solute's outer waters scatter by about 6 kJ/mol, which here is a standard deviation of about 0.05 in the value.", "standard potential against the hydrogen electrode, in V": {"ωB97M-V": -0.63, "PBE0-D3(BJ)": -0.48, "r²SCAN-D4": -1.03}, "agreement": "The 3 methods agree in sign, and span 0.55, or 87% of ωB97M-V's value. They share the structures and the model of the water, whose errors aren't in that spread."}, {"model": "with no outer waters", "equation": "[Cr(OH)(H₂O)₅]²⁺ + e⁻ ⇌ [Cr(OH)(H₂O)₄]⁺ + H₂O", "known_error": "Against 76 potentials that were measured, or follow from measured constants, ωB97M-V's values with no outer waters were 0.47 V off on average (83% of their mean size), with a mean error of +0.43. The other methods' average misses were: PBE0-D3(BJ) 0.36, r²SCAN-D4 0.27, LC-ωPBE-D3(BJ) 0.44, CCSD(T) 0.29 (on 12). Between like-charged cases that differ only in the ion or the ligand, the 104 changes were off by 29% of their measured mean size, and 99% of the 83 of 0.2 V or more had the right sign. Within one oxidation state, the 46 changes were off by 18% of their measured mean size, and 100% of the 35 of 0.2 V or more had the right sign. The check of ωB97M-V, whose marks were 0.3 V, 50% and 85%, was missed. For the 13 with this case's charges, the mean error was +0.54, with a standard deviation of 0.17. For the 4 with this ion, the mean error was +0.47. For the 47 with only water's ligands, the mean error was +0.43, with a standard deviation of 0.37.", "standard potential against the hydrogen electrode, in V": {"ωB97M-V": -0.09, "PBE0-D3(BJ)": -0.22, "r²SCAN-D4": -0.68, "LC-ωPBE-D3(BJ)": -0.13}, "agreement": "The 4 methods agree in sign, and span 0.59. They share the structures and the model of the water, whose errors aren't in that spread.", "in_another_continuum": {"ωB97M-V in C-PCM": 0.14}}], "free_energy's_parts_kJ_per_mol, with H₂ as the reductant": {"ωB97M-V energy in a vacuum": 624.4, "ωB97M-V SMD solvation": 570.2, "the protons' cited hydration": -1112.5, "B3LYP-D4 nuclear motion, with spin and symmetry": -73.6, "total with no outer waters": 8.5, "ωB97M-V change to the model with outer waters": 52.5, "total with 12 outer waters": 61.0}, "species": [{"species": "[Cr(OH)(H₂O)₅]²⁺", "spin": "quartet", "spins_tried": ["quartet"], "ωB97M-V_⟨S²⟩": 3.766, "coordination_number": 6, "shape": "octahedral", "opposite_each_other": ["H₂O and H₂O", "H₂O and H₂O", "H₂O and OH"], "bonds_to_the_centre": [{"donor": "OH", "B3LYP-D4_lengths_Å": [1.85], "ωB97M-V_bond_orders": [0.72]}, {"donor": "H₂O", "B3LYP-D4_lengths_Å": [2.021, 2.022, 2.027, 2.029, 2.077], "ωB97M-V_bond_orders": [0.33, 0.33, 0.33, 0.33, 0.25]}], "ωB97M-V_charges_e": {"Cr": 1.58, "H₂O, on average": 0.19, "OH": -0.53}, "ωB97M-V_spin_on_the_centre": 2.9, "most_positive_proton": {"on": "O", "ωB97M-V_charge_e": 0.449, "B3LYP-D4_bond_length_Å": 0.974}, "ωB97M-V_levels_eV": {"highest filled": -10.37, "lowest empty": 0.119}, "ωB97M-V_dipole_D": 5.95, "ωB97M-V_SMD_solvation_energy_kJ_per_mol": -966.4, "B3LYP-D4_zero_point_energy_kJ_per_mol": 363.7, "symmetry_number": 4, "searched": {"relaxations by the learned potential": 264, "constitutions ranked by DFT": 5, "forms that DFT began to relax": 5}, "B3LYP-D4_harmonic_wavenumbers_cm⁻¹": "66 83 100 109 135 142 147 150 162 181 185 196 202 222 226 360 367 409 416 436 446 464 466 494 503 609 664 684 690 720 727 783 1576 1577 1587 1590 1591 3715 3716 3717 3721 3730 3783 3788 3788 3792 3794 3804", "B3LYP-D4_atoms_Å": "Cr 0.000 0.000 0.000; O -0.650 -0.507 1.907; O 0.284 -1.971 -0.377; O 0.712 0.489 -1.636; O -1.904 -0.174 -0.654; O 1.861 0.103 0.801; O -0.426 1.918 0.477; H -2.072 -0.837 -1.346; H 0.059 0.554 -2.350; H -1.595 -0.714 2.004; H 1.945 0.513 1.680; H 0.087 2.598 0.007; H -0.378 -2.597 -0.036; H 0.444 -2.209 -1.307; H -0.168 -1.207 2.379; H 2.536 0.520 0.237; H -2.334 0.649 -0.949; H -0.412 2.158 1.421", "its_clusters_with_outer_waters": [{"hydrogen_bonds_given_to_the_outer_waters": 11, "hydrogen_bonds_taken_from_them": 2, "ωB97M-V_charge_on_them_e": 0.65, "B3LYP-D4_bonds_to_the_centre_Å": {"OH": [1.93], "H₂O": [1.996, 2.007, 2.015, 2.02, 2.033]}, "ωB97M-V_chemical_potential_less_that_with_no_outer_waters_kJ_per_mol": -61.4}, {"hydrogen_bonds_given_to_the_outer_waters": 11, "hydrogen_bonds_taken_from_them": 4, "ωB97M-V_charge_on_them_e": 0.63, "B3LYP-D4_bonds_to_the_centre_Å": {"OH": [1.919], "H₂O": [1.997, 2.007, 2.023, 2.027, 2.057]}, "ωB97M-V_chemical_potential_less_that_with_no_outer_waters_kJ_per_mol": -65.2}, {"hydrogen_bonds_given_to_the_outer_waters": 11, "hydrogen_bonds_taken_from_them": 4, "ωB97M-V_charge_on_them_e": 0.64, "B3LYP-D4_bonds_to_the_centre_Å": {"OH": [1.922], "H₂O": [2.001, 2.019, 2.022, 2.038, 2.041]}, "ωB97M-V_chemical_potential_less_that_with_no_outer_waters_kJ_per_mol": -65.1}], "the_first_cluster's_B3LYP-D4_atoms_Å": "Cr 0.000 0.000 0.000; O -0.637 -1.192 1.520; O 0.529 -1.632 -1.041; O 0.646 1.117 -1.435; O -1.870 -0.102 -0.759; O 1.825 0.007 0.807; O -0.610 1.606 1.053; H -1.950 -0.823 -1.440; H 0.264 0.860 -2.297; H -1.184 -0.784 2.249; H 2.028 0.040 1.779; H -0.520 2.465 0.575; H 1.099 -2.332 -0.618; H -0.143 -2.021 -1.651; H 0.047 -1.761 1.962; H 2.554 0.399 0.271; H -2.161 0.732 -1.221; H -0.273 1.710 1.986; O -1.545 -1.900 -2.702; H -1.362 -1.181 -3.348; H -2.157 -2.547 -3.128; O -0.895 0.529 -3.834; H -0.719 0.850 -4.731; H -1.546 1.154 -3.447; O 1.330 -2.672 2.624; H 1.116 -3.479 3.115; H 1.777 -2.960 1.788; O -3.242 -3.758 -3.788; H -2.900 -4.163 -4.601; H -4.105 -3.394 -4.043; O 0.161 1.615 3.599; H 0.371 2.411 4.109; H 0.940 1.013 3.670; O 4.355 -1.676 -0.782; H 4.767 -2.032 -1.584; H 4.001 -0.796 -1.043; O 2.173 -0.222 3.431; H 3.058 -0.173 3.823; H 1.949 -1.181 3.350; O -1.975 -0.126 3.570; H -2.794 0.325 3.312; H -1.326 0.595 3.739; O -2.461 2.120 -2.149; H -1.868 2.807 -1.762; H -3.350 2.505 -2.181; O 2.316 -3.202 0.137; H 2.443 -4.118 -0.151; H 3.110 -2.696 -0.189; O 3.270 0.841 -1.292; H 3.749 1.681 -1.358; H 2.311 1.032 -1.514; O -0.410 3.449 -0.911; H 0.136 2.664 -1.224; H 0.115 4.247 -1.065"}, {"species": "[Cr(OH)(H₂O)₄]⁺", "spin": "quintet", "spins_tried": ["quintet"], "ωB97M-V_⟨S²⟩": 6.008, "coordination_number": 5, "shape": "square pyramidal", "opposite_each_other": ["H₂O and H₂O", "H₂O and OH"], "bonds_to_the_centre": [{"donor": "OH", "B3LYP-D4_lengths_Å": [1.938], "ωB97M-V_bond_orders": [0.5]}, {"donor": "H₂O", "B3LYP-D4_lengths_Å": [2.09, 2.096, 2.117, 2.43], "ωB97M-V_bond_orders": [0.25, 0.25, 0.22, 0.1]}], "ωB97M-V_charges_e": {"Cr": 1.24, "H₂O, on average": 0.11, "OH": -0.7}, "ωB97M-V_spin_on_the_centre": 3.89, "most_positive_proton": {"on": "O", "ωB97M-V_charge_e": 0.439, "B3LYP-D4_bond_length_Å": 0.971}, "ωB97M-V_levels_eV": {"highest filled": -8.147, "lowest empty": 0.322}, "ωB97M-V_dipole_D": 9.44, "ωB97M-V_SMD_solvation_energy_kJ_per_mol": -365.4, "B3LYP-D4_zero_point_energy_kJ_per_mol": 285.3, "symmetry_number": 1, "searched": {"relaxations by the learned potential": 396, "constitutions ranked by DFT": 12, "forms that DFT began to relax": 12}, "other_forms": [{"form": "[Cr(OH)(H₂O)₅]⁺", "spin": "quintet", "shape": "octahedral", "donors": {"OH": 1, "H₂O": 5}, "free_energy_above_it_with_no_outer_waters_kJ_per_mol": {"ωB97M-V": 6.0, "PBE0-D3(BJ)": 10.0, "r²SCAN-D4": 10.8, "LC-ωPBE-D3(BJ)": 11.1}}, {"form": "[Cr(OH)(H₂O)₃]⁺", "spin": "quintet", "shape": "square planar", "donors": {"OH": 1, "H₂O": 3}, "free_energy_above_it_with_no_outer_waters_kJ_per_mol": {"ωB97M-V": 6.8, "PBE0-D3(BJ)": 2.3, "r²SCAN-D4": 4.8, "LC-ωPBE-D3(BJ)": 1.9}}], "B3LYP-D4_harmonic_wavenumbers_cm⁻¹": "59i 16 58 78 83 99 122 145 146 155 159 187 196 287 309 345 347 355 365 393 410 514 576 581 600 701 1572 1576 1577 1588 3745 3746 3748 3758 3810 3816 3821 3824 3835", "B3LYP-D4_atoms_Å": "Cr 0.000 0.000 0.000; O -1.974 0.172 -0.663; O -0.103 -2.416 0.248; O 1.949 0.145 0.756; O 0.735 0.191 -1.784; O -0.680 0.012 2.005; H 2.676 -0.120 0.169; H -2.673 -0.270 -0.153; H -0.764 -2.833 -0.326; H 0.097 0.124 -2.508; H -1.110 -0.799 2.326; H -2.158 -0.020 -1.598; H 0.730 -2.861 0.023; H -1.251 0.744 2.293; H 2.144 -0.247 1.624", "forms_compared_with_outer_waters": {"about": "Each is from its own search, and as DFT left it. Their free energies are by ωB97M-V and the learned potential's vibrations, and are unsure by about 10 kJ/mol. ", "forms": [{"form": "[Cr(OH)(H₂O)₄]⁺", "spin": "quintet", "shape": "square pyramidal", "donors": {"H₂O": 4, "OH": 1}, "free_energy_kJ_per_mol": 0}, {"form": "[Cr(OH)(H₂O)₅]⁺", "spin": "quintet", "shape": "octahedral", "donors": {"OH": 1, "H₂O": 5}, "free_energy_kJ_per_mol": 3}]}, "its_clusters_with_outer_waters": [{"hydrogen_bonds_given_to_the_outer_waters": 8, "hydrogen_bonds_taken_from_them": 4, "ωB97M-V_charge_on_them_e": 0.28, "B3LYP-D4_bonds_to_the_centre_Å": {"OH": [1.994], "H₂O": [2.071, 2.074, 2.096, 2.49]}, "ωB97M-V_chemical_potential_less_that_with_no_outer_waters_kJ_per_mol": -26.7}, {"hydrogen_bonds_given_to_the_outer_waters": 8, "hydrogen_bonds_taken_from_them": 3, "ωB97M-V_charge_on_them_e": 0.29, "B3LYP-D4_bonds_to_the_centre_Å": {"OH": [2.003], "H₂O": [2.063, 2.069, 2.089, 2.431]}, "ωB97M-V_chemical_potential_less_that_with_no_outer_waters_kJ_per_mol": -28.3}], "the_first_cluster's_B3LYP-D4_atoms_Å": "Cr 0.000 0.000 0.000; O -1.886 0.386 -0.763; O -0.460 -2.430 0.286; O 1.916 -0.032 0.793; O 0.723 -0.256 -1.841; O -0.740 0.332 1.933; H 2.561 -0.704 0.457; H -2.668 0.201 -0.183; H -0.581 -2.680 -0.660; H 0.421 0.406 -2.480; H -1.384 -0.370 2.192; H -2.119 -0.001 -1.648; H 0.350 -2.908 0.586; H -1.175 1.219 2.099; H 1.939 -0.089 1.785; O 3.573 -1.974 -0.138; H 3.434 -1.865 -1.118; H 4.527 -1.917 0.019; O 2.823 -1.549 -2.669; H 2.032 -0.977 -2.385; H 3.389 -0.982 -3.214; O -4.495 2.090 2.201; H -4.410 1.243 1.698; H -5.009 2.676 1.626; O -2.321 -1.880 2.138; H -2.413 -2.520 2.859; H -1.696 -2.272 1.474; O 1.849 -3.619 1.147; H 2.557 -3.115 0.673; H 1.993 -4.553 0.934; O 1.565 -0.151 3.470; H 1.547 -1.124 3.642; H 0.653 0.063 3.183; O 1.589 -3.745 -3.784; H 1.948 -4.541 -3.364; H 2.130 -2.999 -3.427; O -0.560 -2.514 -2.470; H 0.068 -3.082 -2.969; H -0.045 -1.671 -2.300; O -4.010 -0.237 0.832; H -3.547 -0.930 1.366; H -4.734 -0.689 0.373; O -2.540 -0.775 -3.131; H -3.433 -1.149 -3.095; H -1.928 -1.547 -3.044; O 1.487 -2.889 3.771; H 1.675 -3.208 2.856; H 2.201 -3.249 4.318; O -1.849 2.706 2.309; H -2.831 2.563 2.306; H -1.645 3.080 3.179"}], "run_times": ["a search by a learned potential (OrbMol-v2, with a cheap continuum), with single points by B3LYP-D4 in C-PCM water in PySCF, 4 runs (3 to 18 atoms): 18 to 190 s each on 8 vCPUs (AMD EPYC).", "relaxation of the likeliest forms by B3LYP-D4 in C-PCM water, in PySCF, 3 runs (18 atoms): 392 to 681 s each on 8 vCPUs (AMD EPYC).", "a search by a learned potential (OrbMol-v2, with a cheap continuum), with single points and forces by B3LYP-D4 in C-PCM water in PySCF, 2 runs (18 atoms): 232 to 289 s each on 8 vCPUs (AMD EPYC).", "relaxation of the likeliest forms by B3LYP-D4 in C-PCM water, in PySCF (3 atoms): 17 s on 4 vCPUs (AMD EPYC).", "vibrations by B3LYP-D4 in C-PCM water, in PySCF, 3 runs (2 to 12 atoms): 5 to 273 s each on 4 vCPUs (AMD EPYC, Intel Xeon).", "def2-TZVPD single points in PySCF, in four functionals in SMD water, and in ωB97M-V also in C-PCM and a vacuum, 10 runs (2 to 18 atoms): 5 to 440 s each on 4 vCPUs (AMD EPYC, Intel Xeon).", "vibrations by B3LYP-D4 in C-PCM water, in PySCF, 3 runs (15 to 18 atoms): 256 to 367 s each on 16 vCPUs (Intel Xeon).", "a search of outer waters by a learned potential (OrbMol-v2, with a cheap continuum), 7 runs (51 to 54 atoms): 450 to 1,121 s each on 32 vCPUs (AMD EPYC, Intel Xeon).", "relaxation with outer waters by B3LYP-D4 in C-PCM water, in PySCF, 11 runs (51 to 54 atoms): 771 to 2,208 s each on 16 vCPUs (AMD EPYC, Intel Xeon).", "vibrations with outer waters by B3LYP-D4 in C-PCM water, in PySCF, 15 runs (51 to 54 atoms): 1,142 to 2,115 s each on 32 vCPUs (AMD EPYC, Intel Xeon).", "def2-TZVPD single points in PySCF, in three functionals in SMD water, 7 runs (51 to 54 atoms): 1,031 to 1,925 s each on 16 vCPUs (AMD EPYC).", "a search of outer waters by a learned potential (OrbMol-v2, with a cheap continuum), with a closed-shell stand-in for the centre, 4 runs (51 to 54 atoms): 1,025 to 2,321 s each on 32 vCPUs (AMD EPYC, Intel Xeon).", "relaxation by B3LYP-D4 in C-PCM water, in PySCF (2 atoms): 17 s on 4 vCPUs (AMD EPYC)."]}